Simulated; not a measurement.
{"formula": "Na2Li2MnO4", "space_group": "C2/m", "property": "band gap", "method": {"name": "HSE06, without phonons or spin–orbit coupling", "program": "dft", "known_error": "In our tests on 44 magnetic insulators of 3d metals, HSE06 missed the measured gap, mostly an edge of absorption, by 0.7 eV on average, and was usually too wide."}, "notes": ["The least direct gap is taken within one spin.", "HSE06's band edges were sought on its k-mesh, at points where the ground state's bands lie at or near their edges, and where its own levels pointed to a narrower gap. So a place that symmetry doesn't fix is usually taken from those bands, and is only rough.", "Excitations within a partly filled d shell can absorb light far below this gap.", "Coordinates of k are in the reciprocal axes of the conventional cell.", "The remaining notes are on the crystal's structure and ground state.", "r²SCAN+U can choose the wrong magnetic order, or give one to a crystal that really has none."], "structure": {"cell": {"a": 10.635, "b": 3.017, "c": 7.529, "beta": 128.72}, "sites": [["Na", "4i", 0.1729, 0, 0.7869], ["Li", "4i", 0.3452, 0, 0.6241], ["Mn", "2a", 0, 0, 0], ["O", "4i", 0.2093, 0, 0.2922], ["O", "4i", 0.4401, 0, 0.1047]], "relaxed_in": "r²SCAN+U (U = 1.7 eV on Mn)", "starting_structure": "a calculated one from the Alexandria database"}, "values": {"band_gap_eV": 2.9, "gap_type": "indirect", "valence_top_at": "zone-boundary point k = (1, 0, 0)", "conduction_bottom_at": "near k = (0.68, 0.31, −0.57)", "least_direct_gap_eV": 3.18, "least_direct_gap_at": "zone-boundary point k = (1, 0, 0)", "sizes_of_the_largest_moments_within_atomic_spheres_μB": {"Mn": 2.71}}, "ground_state": {"method": "r²SCAN+U", "program": "dft", "energy_above_hull_meV_per_atom": 40, "band_gap_eV": 1.59, "magnetic_order": "ferromagnetic"}, "notes_on_the_results": {"notes": ["Both edges belong to the majority spin."]}, "run_times": {"this_property": ["HSE06 single point with band energies (9 atoms, 81 k-points, bands at 7 k-points, spin-polarised): 34 s on 16 vCPUs (Intel Xeon)."]}}